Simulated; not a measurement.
{"formula": "Ba2ZnO3", "space_group": "C2/c", "property": "point defect", "of": {"defect": "interstitial Zn"}, "method": {"name": "r²SCAN supercell at one k-point, searched from several starting structures in PBEsol, corrected for its size, and set against HSE06's band edges", "program": "VASP 6.6.1, with our DFT code for the band edges and the permittivity, and pydefect 0.10.1 for the correction", "known_error": "This sort of defect wasn't checked systematically, but donors' levels deeper than 0.1 eV were 0.4 eV from measured ones on average, and anion vacancies' 0.6 eV; formation energies were 0.5 eV off for Schottky and Frenkel pairs, nearly all in halides, and a like calculation of neutral oxygen vacancies was 0.8 eV off."}, "notes": ["Charges from +2 to 0 were calculated, in a supercell of 72 atoms whose images lie 10.5 Å apart. There, at one mean-value k-point, away from Γ, VASP relaxed seven defect structures with PBEsol, and then, with r²SCAN, the best at each charge that the defect held. A relaxation stops, often at its first step in the second functional, once it is predicted to gain under 4 meV more in the first or 8 meV in the second, and that gain is counted. One that runs out of steps may have up to 50 meV left. The size correction (after Kumagai and Oba) uses a static permittivity of 17 to 22 by axis.", "Each charge's spin was chosen in PBEsol, at a k-point that splits degenerate levels, so a higher one may be the true one. Only its likeliest places were calculated, so a lower one may have been missed. Only the nearest neighbours are listed, so longer bonds may be left out. HSE06 often makes so wide a gap too narrow, by a few tenths of an eV or, in the widest, by over 2 eV, so levels may lie further from one edge or both than is given, and one just inside the true gap may be missed. The edges' error also passes into the formation energies of charged states, and of those with a shallow or localised carrier.", "The remaining notes are on the crystal's structure and ground state.", "The gap in r²SCAN is typically 20 to 30% too narrow, by our tests."], "caution": "Some of these results are doubtful; see the notes after them.", "structure": {"cell": {"a": 5.849, "b": 11.374, "c": 12.585, "beta": 93.29}, "sites": [["Ba", "8f", 0.2336, 0.2051, 0.3474], ["Ba", "8f", 0.2409, 0.1037, 0.925], ["Zn", "8f", 0.2294, 0.4983, 0.8362], ["O", "4e", 0, 0.003, 0.25], ["O", "4e", 0, 0.4063, 0.25], ["O", "8f", 0.1818, 0.3297, 0.8669], ["O", "8f", 0.2271, 0.0985, 0.5352]], "relaxed_in": "r²SCAN", "starting_structure": "a measured one from the Crystallography Open Database"}, "values": {"host_band_gap_eV": 4.41, "stable_charges": [2, 0], "further_charges_may_be_stable": true, "transition_levels": [{"charges": "+2/0", "above_valence_band_eV": 2.97, "below_conduction_band_eV": 1.44}], "formation_energy_with_fermi_level_at_valence_band_top_eV": {"+2": -2.0, "+1": 1.43, "0": 3.93}, "formation_energy_with_fermi_level_in_mid_gap_eV": 2.41, "growth_for_these_energies": {"favours_the_defect": "most", "chemical_potentials_from_elements_at_0_K_eV": {"Zn": -0.05}, "in_equilibrium_with": ["solid BaZnO₂ from the Materials Project", "solid BaZn₁₃ from the Materials Project"]}, "opposite_growth": {"chemical_potentials_from_elements_at_0_K_eV": {"Zn": -2.6}, "in_equilibrium_with": ["O₂ gas at 1000 K and 1 bar", "solid BaO from the Materials Project"], "adds_to_formation_energy_eV": 2.55}, "capture_of_a_carrier": {"charge_before": 0, "captures": "hole", "zero_phonon_line_eV": 2.5, "relaxation_energy_eV": 1.11, "mean_phonon_energy_meV": null, "huang_rhys_factor": null, "classical_barrier_to_nonradiative_capture_eV": null, "emission_peak_if_radiative_eV": 1.39, "emission_width_at_300_K_eV": 0.6}}, "ground_state": {"method": "r²SCAN", "program": "our DFT code", "energy_above_hull_meV_per_atom": 0, "magnetic_order": "none"}, "notes_on_the_results": {"notes": ["Aligned by the mean electrostatic potential, HSE06's valence-band top lies 0.81 eV below r²SCAN's, and its conduction-band bottom 0.21 eV above r²SCAN's, whose gap is 3.39 eV with the supercell's settings. Unless it is said below, a deep level stays put while those edges move, so its depth changes by that edge's shift.", "The level (+2/0) takes more than one electron at once (negative U), and there the charge +1 lies 0.47 eV higher.", "At a charge of +2, it has 3 O at 1.91 Å. At a charge of 0, it has 1 O at 1.93 Å.", "From its element at 0 K, whatever else that would form, it costs 0.05 eV less.", "At a charge of 0 the defect can capture a hole from the valence-band top, which frees 2.50 eV. The atoms then rearrange, by 19.6 amu^½ Å in mass-weighted distance, and give 1.11 eV to phonons, so the emission peaks at 1.39 eV. Of that relaxation, 0.30 eV is the correction for the cell's size, mostly for the ions' polarisation beyond it. The motion and its forces are only those within the cell. An atom moves by 1.5 Å or more, so that distance is too long if a like site lies nearer. By the forces that set off that motion, the phonons' mean energy is 34 meV, and so the Huang–Rhys factor is 33. That makes the band 0.46 eV wide at half its height in the cold, and 0.60 eV at 300 K. The two states' parabolas cross 0.43 eV up, which is the classical barrier to capture without light. Any error in HSE06's gap passes into these energies. This capture is at the level (+1/0), 2.50 eV above the valence-band top and 1.91 eV below the conduction-band bottom. That isn't among the levels above, since the state at a charge of +1 misses being stable by 0.47 eV where it comes nearest. In that state, with one unpaired electron and 39% of the atoms' spin on one Zn, it has 2 O at 1.92 Å. One pair of parabolas doesn't describe so long a move, so the phonons' energy, the Huang–Rhys factor and the barrier can't be trusted. The hole is taken from its band's edge, though by this method it first traps itself in this crystal, by 0.38 eV, which would lower the zero-phonon line by as much. In our tests in GaN, this method's emission peaks were 0.15 to 0.9 eV too low.", "No run was made at a negative charge, since the search stops where PBEsol shows no level of the defect's own for more electrons, so such a state isn't ruled out.", "O₂ is taken as no richer than at 1000 K and 1 bar, and all else is at 0 K. With the Fermi level less than 1.00 eV above the valence-band top its energy is below zero, so it would form until it had pushed the Fermi level back."]}, "run_times": {"this_property": ["Our DFT code, r²SCAN single point (24 atoms, 24 k-points): 13 s on 4 vCPUs (AMD EPYC).", "Our DFT code, HSE06 single point with band energies (24 atoms, 20 k-points, bands at 1 k-point): 2.6 min on 16 vCPUs (AMD EPYC).", "Our DFT code, r²SCAN single point with band energies (24 atoms, 50 k-points, bands at 4 k-points): 10 s on 16 vCPUs (AMD EPYC).", "Our DFT code, r²SCAN DFPT Γ-point phonons, permittivity and Born charges with their ground state (24 atoms, 24 k-points, further k-points of its own for the field's response): 72 s on 16 vCPUs (AMD EPYC).", "pydefect, finite-size charge corrections, 9 runs: 2 to 3 s each on 4 vCPUs, summing to 22 s.", "Its runs, timed or not, include those on the perfect crystal, and any on an element, but not those behind its hull of competing phases."]}}